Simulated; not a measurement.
{"formula": "Tb4PtGa12", "space_group": "Im-3m", "property": "surface energy and work function", "of": {"face": "(1 1 0)", "terminations": ["2 Ga, with Tb2Ga2 at 1.22 Å beneath it as cut", "2 Ga, with Tb2PtGa2 at 1.52 Å beneath it as cut"]}, "method": {"name": "r²SCAN on a slab", "program": "our DFT code", "known_error": "In our r²SCAN tests, work functions were 0.2 eV too low on average and up to 0.7 (37 faces of 16 crystals), and five elements' mean surface energies within 21% of measurement; compounds' are untested."}, "notes": ["The surface stress is rough: in our test on one face of a metal, it went from 0.8 to 1.9 N/m with the mesh and the thickness.", "The cut breaks 23.1 Tb–Ga (3.03 to 3.06 Å), 15.4 Ga–Ga (2.75 to 3.03 Å) and 3.9 Pt–Ga (2.55 Å) bonds per nm², for the two new faces together.", "The slab's two sides differ, so its energy and stress are their means, and any pair of numbers is in the order of the terminations.", "The slab is bare and stoichiometric. A learned potential (PET-OMat) chose its cut and starting positions, from which r²SCAN relaxed it, with its middle held. A reconstruction may have been missed, and no other thickness was tried.", "The values leave out spin–orbit coupling.", "The remaining notes are on the crystal's structure and ground state.", "Tb is calculated as trivalent, with its 4f electrons held in the core, so their moment and levels are left out. Its PAW file is pslibrary's, regenerated with an added f projector that was set by agreement with VASP.", "The ground state's values with spin–orbit coupling are our DFT code's without it, plus the changes that VASP finds in r²SCAN, since our DFT code can't add it with our PAW files that hold 4f electrons in the core."], "structure": {"cell": {"a": 8.57}, "sites": [["Tb", "8c", 0.25, 0.25, 0.25], ["Pt", "2a", 0, 0, 0], ["Ga", "12d", 0.25, 0, 0.5], ["Ga", "12e", 0.2979, 0, 0]], "relaxed_in": "r²SCAN", "starting_structure": "a calculated one from the Materials Project", "slab": {"atoms": 34, "thickness_A": 12.1, "surface_cell": {"a": 7.42, "b": 7.42, "gamma": 109.5}}}, "values": {"mean_surface_energy_J_per_m2": 1.17, "work_function_eV": [4.0, 4.33], "mean_tensile_surface_stress_averaged_over_directions_N_per_m": 0.5, "outer_atoms_move_out_from_slab_middle_A": [{"Ga": -0.18}, {"Ga": -0.28}]}, "ground_state": {"method": "r²SCAN", "program": "our DFT code", "energy_above_hull_meV_per_atom": 0, "magnetic_order_without_4f_moments": "none"}, "notes_on_the_results": {"notes": ["Another cut of this face gives 1.22 J/m², as the mean of its two sides."]}, "run_times": {"this_property": ["The learned potential PET-OMat, first guess at the structure, which DFT may not use (17 atoms): 7 s on 4 vCPUs (Intel Xeon).", "The learned potential PET-OMat, screening and relaxations of candidate slabs, 4 runs: from 46 s (at most 112 atoms, 1 face) to 2.4 min (at most 112 atoms, 7 faces) on 16 vCPUs, summing to 5.2 min.", "Our DFT code, r²SCAN relaxation in a fixed cell, 5 runs (cell with vacuum): from 45 s (34 atoms, 25 k-points, 6 steps) to 8.2 min (102 atoms, 15 k-points, 8 steps) on 16 vCPUs (AMD EPYC), summing to 15 min.", "Our DFT code, r²SCAN single point, 10 runs: from 42 s (17 atoms, 784 k-points) to 6.7 min (102 atoms, 28 k-points, cell with vacuum) on 16 vCPUs (AMD EPYC), summing to 21 min.", "Together these used 11 vCPU-hours.", "These runs were for 5 cuts of its faces together."]}}